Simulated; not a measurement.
{"formula": "Ti4CrC5", "space_group": "R-3m", "property": "relaxed structure and formation energy", "method": {"name": "r²SCAN", "program": "dft", "known_error": "On magnetic metals in our tests, it missed measured formation enthalpies by 0.08 eV per atom and volumes by 2% on average. Its competing phases and elements may have used one too. Put on one zero, their energies agreed within 0.13 meV per atom in nine of ten, but about one magnetic run in fifty ended in another state."}, "notes": ["A learned potential took the relaxation's first steps, and DFT finished it. No distortion of lower symmetry was looked for, except any that an order of spins or orbitals brings, so the crystal may be unstable against one.", "The hull is built from a list of measured and predicted phases of these elements, in the same method. Most of those were relaxed by a learned potential and then loosely by DFT, which in a few left the potential's cell as it was.", "In our tests the cohesive energies of 22 transition metals missed by 0.4 eV per atom on average, and a compound carries its elements' errors in proportion.", "The states at the Fermi level are averaged over about 0.1 eV.", "A label such as Ti1 counts that element's sites, in the structure's order.", "Our list of phases has no other structure of this formula, so none was compared.", "The relaxed crystal is itself among the listed phases, one from the Materials Project.", "r²SCAN puts the magnetic metals Cr, Fe and Co too low in energy beside many of their compounds, so one that has been made can seem unstable, most of all where that element is among its competing phases. In our tests, the formation energies of CoSb, Co₂P, Zr₂Co, HfCo₂, FeGe, FeSi and Cr₃Si lay about 0.1 to 0.2 eV per atom above measured ones, but those of Pt's alloys with Cr or Fe (CrPt₃, FePt, FePt₃ and Fe₃Pt) lay about as far below.", "r²SCAN can give a metal moments that are too large, or that the real one lacks, and can choose the wrong order."], "caution": "Some of these results are doubtful; see the notes after them.", "values": {"formation_energy_eV_per_atom": -0.755, "energy_above_hull_meV_per_atom": 30, "cohesive_energy_eV_per_atom": 6.78, "band_gap_eV": 0.0, "states_at_fermi_level_per_eV_per_atom": 0.28, "unenhanced_sommerfeld_coefficient_mJ_per_K2_per_mol_of_atoms": 0.65, "density_g_per_cm3": 5.12, "volume_Å3_per_atom": 9.84, "magnetic_order": "antiferromagnetic", "kind_of_order_is_decided_in_this_method": false, "net_moment_μB_per_formula_unit": 0.0, "dimensions_of_bonding": 3, "is_polar": false, "nearest_neighbours_Å": {"Cr–C": 2.09, "Ti–C": 2.15}, "neighbours": {"Ti1": "6 C (3 at 2.15 and 3 at 2.16 Å) and 12 Ti (6 at 3.04, 3 at 3.05 and 3 at 3.06 Å) [TiC₆ octahedron]", "Ti2": "6 C (3 at 2.15 and 3 at 2.16 Å), 3 Cr at 2.97 Å and 9 Ti (6 at 3.04 and 3 at 3.06 Å) [TiC₆ octahedron]", "Cr": "6 C at 2.09 Å, 6 Ti at 2.97 Å and 6 Cr at 3.04 Å [CrC₆ octahedron, angles 87 to 93°]", "C1": "6 Ti at 2.15 Å", "C2": "6 Ti (3 at 2.15 and 3 at 2.16 Å)", "C3": "3 Cr at 2.09 Å and 3 Ti at 2.16 Å"}, "lowest_mixture_of_other_formulas": [{"formula": "TiC", "space_group": "Fm-3m", "share_of_atoms": 0.8, "formation_energy_eV_per_atom": -0.98, "structure_is_from": "the Materials Project"}, {"formula": "Cr3C2", "space_group": "Pnma", "share_of_atoms": 0.167, "formation_energy_eV_per_atom": -0.004, "structure_is_from": "the Materials Project"}, {"formula": "C", "share_of_atoms": 0.033}], "energy_above_that_mixture_meV_per_atom": 30}, "structure": {"cell": {"a": 3.04, "c": 36.906}, "sites": [["Ti", "6c", 0, 0, 0.2005], ["Ti", "6c", 0, 0, 0.3983], ["Cr", "3a", 0, 0, 0], ["C", "3b", 0, 0, 0.5], ["C", "6c", 0, 0, 0.0985], ["C", "6c", 0, 0, 0.3027]], "relaxed_in": "r²SCAN", "before_relaxation": {"source": "a calculated one from the Materials Project", "space_group": "R-3m", "cell": {"a": 3.024, "c": 37.03}, "sites": [["Ti", "6c", 0, 0, 0.2006], ["Ti", "6c", 0, 0, 0.398], ["Cr", "3a", 0, 0, 0], ["C", "3b", 0, 0, 0.5], ["C", "6c", 0, 0, 0.0984], ["C", "6c", 0, 0, 0.303]]}}, "notes_on_the_results": {"notes": ["Through its 6 C, Ti1 shares edges with 12 Ti, and corners with 6 Ti (Ti–C–Ti 179 to 180°). Through its 6 C, Ti2 shares edges with 9 Ti and 3 Cr, and corners with 3 Ti (Ti–C–Ti 179°) and 3 Cr. Through its 6 C, Cr shares edges with 6 Ti and 6 Cr, and corners with 6 Ti.", "The formation energy is relative to ω-Ti (lower in r²SCAN than its usual form), antiferromagnetic bcc Cr and graphite.", "The magnetic order is undecided, since the lowest states are too close to rank with confidence.", "Its electrons could fill whole bands, but these overlap the next by at least 0.97 eV."]}, "run_times": {"relaxation_and_ground_state": ["The learned potential PET-OMat, first guess at the structure, which DFT may not use (10 atoms): 10 s on 4 vCPUs (AMD EPYC).", "r²SCAN single point, 12 runs: from 5 s (10 atoms, 578 k-points, light settings) to 1.9 min (20 atoms, 512 k-points, spin-polarised) on 4 vCPUs, summing to 5.3 min.", "r²SCAN single point, 6 runs (spin-polarised): from 4 s (10 atoms, 784 k-points, light settings) to 67 s (40 atoms, 200 k-points, light settings) on 16 vCPUs, summing to 3.1 min.", "r²SCAN single point, 3 runs (spin-polarised, light settings): from 3 s (20 atoms, 256 k-points) to 5 s (40 atoms, 400 k-points) on one H100 GPU, summing to 12 s.", "r²SCAN relaxation (10 atoms, 400 k-points, spin-polarised, 6 steps): 31 s on 4 vCPUs (Intel Xeon Platinum 8488C).", "r²SCAN relaxation, 2 runs (spin-polarised): 4 s (20 atoms, 225 k-points, 6 steps) and 6 s (40 atoms, 96 k-points, 7 steps) on one H100 GPU.", "r²SCAN relaxation (20 atoms, 192 k-points, spin-polarised, 6 steps): 19 s on 16 vCPUs (AMD EPYC).", "r²SCAN single point with band energies (20 atoms, 512 k-points, bands at 125 k-points, spin-polarised): 3 s on one H100 GPU.", "Together these used 79 vCPU-minutes and 26 s of an H100."]}}